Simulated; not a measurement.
{"formula": "K3Ag3ZnF8", "space_group": "R-3m", "property": "refractive index and optical absorption", "method": {"name": "r²SCAN by independent particles, moved to HSE06's gap, without excitons, local fields, phonons or spin–orbit coupling", "program": "dft", "known_error": "In our tests on 54 crystals with direct gaps over 1.2 eV, it missed the refractive index measured below the gap by 3% on average, while Abbe numbers were about a quarter too high, and absorption near the edge was often only half the measured."}, "notes": ["The onsets share the error of HSE06's gap. In our tests on 80 compounds of Cu or Ag, HSE06 missed the measured gap by 0.35 eV on average, and was usually too narrow.", "The remaining notes are on the crystal's structure and ground state.", "r²SCAN puts Cu's and Ag's filled d levels too high, so such a compound's gap is typically 1 to 2 eV too narrow, and can close."], "caution": "Some of these results are doubtful; see the notes after them.", "structure": {"cell": {"a": 7.011, "c": 17.941}, "sites": [["K", "9d", 0.5, 0, 0.5], ["Ag", "9e", 0.5, 0, 0], ["Zn", "3a", 0, 0, 0], ["F", "6c", 0, 0, 0.2552], ["F", "18h", 0.139, 0.861, 0.065]], "relaxed_in": "r²SCAN", "starting_structure": "a calculated one from the Alexandria database"}, "values": {"refractive_index_at_long_wavelengths": 1.52, "electronic_permittivity": 2.31, "refractive_index_at_589_nm": 1.53, "refractive_index_at_589_nm_by_polarisation": {"across c": 1.54, "along c": 1.53}, "birefringence_at_long_wavelengths": 0.007, "birefringence_at_589_nm": 0.009, "abbe_number": 56, "onset_of_direct_absorption_at_1_per_μm_eV": 4.64, "onset_above_band_gap_eV": 0.72, "onset_of_direct_absorption_at_10_per_μm_eV": 6.81, "direct_absorption_at_589_nm_per_μm": 0, "efficiency_of_an_ideal_solar_cell_0.5_μm_thick_by_direct_absorption_percent": 0.0}, "ground_state": {"method": "r²SCAN", "program": "dft", "energy_above_hull_meV_per_atom": 63, "magnetic_order": "none"}, "notes_on_the_results": {"notes": ["Every transition is moved up by 1.52 eV, which makes the least direct gap 3.99 eV, as in HSE06. The band gap in HSE06 is 3.93 eV, and without phonons nothing is absorbed between the two.", "The transition across r²SCAN's least direct gap, at Γ, is forbidden or nearly so: its Kane energy 2|p|²/m is under 0.01 eV. The first transition at that point whose mean Kane energy is 1 eV or more lies 2.61 eV higher.", "Direct absorption that is under 1 per μm, but can still matter in a thick piece, begins at the least direct gap of 3.99 eV.", "Some polarisation reaches 1 per μm at 4.53 eV, and at 5.08 eV all of them do, a spread of 0.55 eV. By axis, it is first reached at 4.53 eV across c and 5.08 eV along c.", "Up to 11 eV, the mean ε₂, smoothed by 0.1 eV, has peaks of 1.2 at 7.7 eV and 1.7 at 10.4 eV.", "Spin–orbit coupling, which is left out, narrows the band gap by 0.06 eV, and may move the onsets by as much.", "The remaining notes are on the crystal's structure and ground state.", "The crystal's relaxation began in space group C2/m with 15 atoms in the primitive cell, and ended within 0.03 Å of the higher symmetry of space group R-3m."]}, "run_times": {"this_property": ["HSE06 single point with band energies (15 atoms, 50 k-points, bands at 2 k-points): 30 s on 16 vCPUs (Intel Xeon).", "r²SCAN single point with independent-particle optics (15 atoms, 4×4×4 k-mesh, 128 bands, k·p interpolation between the k-points): 29 s on 4 vCPUs (AMD EPYC).", "r²SCAN single point with independent-particle optics (15 atoms, 4×4×4 k-mesh, 1 k-point for the optics, 24 empty bands): 10 s on 4 vCPUs (AMD EPYC).", "Together these used 11 vCPU-minutes."]}}